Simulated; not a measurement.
{"formula": "Rh4Ge3Sb", "space_group": "Pm", "property": "electric field gradients and quadrupole couplings", "method": {"name": "r²SCAN", "program": "dft", "known_error": "In our tests on 74 crystals, 83 quadrupole couplings of various elements lay typically 10% from the measured ones, and within 25% four times in five, though small ones can be far off."}, "notes": ["The gradients are for atoms at rest. Vzz is the tensor's principal value of largest size. A coupling is the size of eQVzz/h, for the isotope's tabulated quadrupole moment Q (Stone, IAEA, INDC(NDS)-0833, 2021). A site's number counts its element's sites in the structure's order.", "Spin–orbit coupling is left out, which can move the gradients at and beside Sb. In our tests it moved some heavy elements' by next to nothing, and Bi's in Bi₂Se₃ by over half."], "caution": "Some of these results are doubtful; see the notes after them.", "structure": {"cell": {"a": 5.671, "b": 3.524, "c": 6.433, "beta": 90.13}, "sites": [["Rh", "1a", 0, 0, 0], ["Rh", "1a", 0.4876, 0, 0.891], ["Rh", "1b", -0.0043, 0.5, 0.421], ["Rh", "1b", 0.4903, 0.5, 0.5028], ["Ge", "1a", 0.2875, 0, 0.2891], ["Ge", "1a", 0.8011, 0, 0.6318], ["Ge", "1b", 0.1829, 0.5, 0.7778], ["Sb", "1b", 0.68, 0.5, 0.1292]], "relaxed_in": "r²SCAN", "starting_structure": "a calculated one from the Open Quantum Materials Database"}, "values": {"sites": {"Rh1": {"Vzz_1e21_V_per_m2": 6.13, "asymmetry": 0.48}, "Rh2": {"Vzz_1e21_V_per_m2": 5.19, "asymmetry": 0.38}, "Rh3": {"Vzz_1e21_V_per_m2": 6.19, "asymmetry": 0.06}, "Rh4": {"Vzz_1e21_V_per_m2": 5.39, "asymmetry": 0.38}, "Ge1": {"Vzz_1e21_V_per_m2": -8.7, "asymmetry": 0.82, "isotope": "73Ge", "quadrupole_coupling_size_MHz": 41.2, "highest_NQR_line_MHz": 6.48}, "Ge2": {"Vzz_1e21_V_per_m2": -8.6, "asymmetry": 0.48, "isotope": "73Ge", "quadrupole_coupling_size_MHz": 40.7, "highest_NQR_line_MHz": 6.66}, "Ge3": {"Vzz_1e21_V_per_m2": -6.9, "asymmetry": 0.24, "isotope": "73Ge", "quadrupole_coupling_size_MHz": 32.7, "highest_NQR_line_MHz": 5.43}, "Sb": {"Vzz_1e21_V_per_m2": -13.7, "asymmetry": 0.07, "Vzz_axis": "at 43° to its shortest bond (to Rh)", "isotope": "121Sb", "quadrupole_coupling_size_MHz": 180, "highest_NQR_line_MHz": 53.8}}}, "ground_state": {"method": "r²SCAN", "program": "dft", "energy_above_hull_meV_per_atom": 22, "magnetic_order": "none"}, "notes_on_the_results": {"notes": ["By Löwdin's projections, Sb's p orbital along the axis of Vzz holds 1.12 electrons, and the two across it 1.01 each on average. These counts move charge from anions to cations, so they compare only between sites with like neighbours, and to about 0.03 electron. In our tests an imbalance of under 0.2 electron followed the gradient poorly.", "At Rh1, Rh2, Rh3, Rh4, Ge1, Ge2 and Ge3, a coarser mesh of k-points may change the gradient by up to a quarter, or by 0.04 × 10²¹ V/m² where it is small.", "Where the asymmetry is near 1, Vzz's sign and axis say little.", "The remaining notes are on the crystal's structure and ground state.", "The crystal lies 22 meV per atom above another structure of this formula, one from our own calculations in space group Pmc2_1."]}, "run_times": {"this_property": ["r²SCAN single point with electric field gradients, 2 runs (8 atoms): 29 s (1,400 k-points) and 68 s (3,060 k-points) on 16 vCPUs (AMD EPYC).", "r²SCAN single point (8 atoms, 672 k-points): 30 s on 16 vCPUs (AMD EPYC).", "Together these used 34 vCPU-minutes."]}}